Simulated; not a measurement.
{"series": "AlN with 4 Mg on cation sites and 4 Hf on cation sites, in a cell of 48 formula units, as a film", "what_changes": "the strain", "about": "These values are gathered from the members' own records, and the series may have further members that aren't given here. A pair of members is compared in the methods that have both. The methods disagree on it if two put it in opposite orders, each by more than any stated margin, and it's otherwise too close to tell if one is within that margin. Signs are counted likewise. A percentage is null where the mean size is within the margin. Agreement between methods doesn't show that they're right.", "quantities": [{"quantity": "the wurtzite phase's gap, in eV", "methods_and_checks": ["DFT, from structures that the learned potential PET-MAD proposed. Each semilocal functional has its own relaxations, and any other method is a single point on those of r²SCAN+rVV10. A film is a bulk cell, strained from its own composition's stress-free wurtzite phase. The gap counts a defect's level. The nearest checks against measurements follow. The HSE06 gap, against AlScN, AlBN, AlYN and ZnMgO films: 12% off on 13 values (mark 10%); the changes are 39% off; 7 of 8 go the right way. This missed our marks."], "members": [{"member": "-3%", "r²SCAN+rVV10": 3.16, "r²SCAN": 3.19, "PBEsol": 2.71, "LDA": 2.71, "HSE06": 3.95}, {"member": "-2%", "r²SCAN+rVV10": 3.2, "r²SCAN": 3.22, "PBEsol": 2.75, "LDA": 2.75, "HSE06": 3.99}, {"member": "-1%", "r²SCAN+rVV10": 3.18, "r²SCAN": 3.2, "PBEsol": 2.73, "LDA": 2.73, "HSE06": 3.97}, {"member": "0%", "r²SCAN+rVV10": 3.16, "r²SCAN": 3.18, "PBEsol": 2.71, "LDA": 2.7, "HSE06": 3.95}, {"member": "1%", "r²SCAN+rVV10": 3.13, "r²SCAN": 3.15, "PBEsol": 2.68, "LDA": 2.67, "HSE06": 3.91}, {"member": "2%", "r²SCAN+rVV10": 3.09, "r²SCAN": 3.12, "PBEsol": 2.64, "LDA": 2.63, "HSE06": 3.87}, {"member": "3%", "r²SCAN+rVV10": 3.05, "r²SCAN": 3.08, "PBEsol": 2.6, "LDA": 2.58, "HSE06": 3.83}], "agreement": {"margin": 0.03, "all methods": {"on_each_member's_sign": {"agree": 7, "disagree": 0}, "on_each_pair's_order": {"agree": 13, "disagree": 0, "too_close_to_tell": 8}}, "r²SCAN against r²SCAN+rVV10": {"on_each_member's_sign": {"agree": 7, "disagree": 0}, "on_each_pair's_order": {"agree": 13, "disagree": 0, "too_close_to_tell": 8}, "mean_difference": 0.0243, "mean_absolute_difference_as_percent_of_the_mean_size": 0.8, "mean_absolute_difference_in_changes_between_members_as_percent_of_their_mean_size": 9.1}, "PBEsol against r²SCAN+rVV10": {"on_each_member's_sign": {"agree": 7, "disagree": 0}, "on_each_pair's_order": {"agree": 15, "disagree": 0, "too_close_to_tell": 6}, "mean_difference": -0.45, "mean_absolute_difference_as_percent_of_the_mean_size": 14.3, "mean_absolute_difference_in_changes_between_members_as_percent_of_their_mean_size": 0.0}, "LDA against r²SCAN+rVV10": {"on_each_member's_sign": {"agree": 7, "disagree": 0}, "on_each_pair's_order": {"agree": 15, "disagree": 0, "too_close_to_tell": 6}, "mean_difference": -0.457, "mean_absolute_difference_as_percent_of_the_mean_size": 14.6, "mean_absolute_difference_in_changes_between_members_as_percent_of_their_mean_size": 13.6}, "HSE06 against r²SCAN+rVV10": {"on_each_member's_sign": {"agree": 7, "disagree": 0}, "on_each_pair's_order": {"agree": 15, "disagree": 0, "too_close_to_tell": 6}, "mean_difference": 0.786, "mean_absolute_difference_as_percent_of_the_mean_size": 25.0, "mean_absolute_difference_in_changes_between_members_as_percent_of_their_mean_size": 9.1}}}, {"quantity": "the barrier to uniform reversal by the layered hexagonal structure, in meV per formula unit", "methods_and_checks": ["DFT, from structures that the learned potential PET-MAD proposed. Each semilocal functional has its own relaxations, and any other method is a single point on those of r²SCAN+rVV10. A film is a bulk cell, strained from its own composition's stress-free wurtzite phase. A barrier is its top over the starting state, so it leaves out the larger climb from any lower structure on the way. Barriers have no measured values. The nearest checks against measurements follow, for r²SCAN+rVV10. The steepest slope of a uniform reversal's energy against its polarisation, in stress-free cells, against alloy films' coercive fields: 4.0 times as large on 9 values (mark 50%). This missed our marks. In clamped AlScN it's 6 times. Films switch by nuclei and moving walls. That slope's relative changes, against those of coercive fields: the changes are 39% off; 12 of 14 go the right way. This met our marks."], "members": [{"member": "-3%", "r²SCAN+rVV10": 562.4, "r²SCAN": 561.9, "PBEsol": 525.3, "LDA": 539.7, "HSE06": 557.1}, {"member": "-2%", "r²SCAN+rVV10": 476.8, "r²SCAN": 479.0, "PBEsol": 439.9, "LDA": 450.3, "HSE06": 473.0}, {"member": "-1%", "r²SCAN+rVV10": 397.1, "r²SCAN": 401.4, "PBEsol": 361.4, "LDA": 368.0, "HSE06": 394.8}, {"member": "0%", "r²SCAN+rVV10": 323.4, "r²SCAN": 329.3, "PBEsol": 289.3, "LDA": 292.7, "HSE06": 322.4}, {"member": "1%", "r²SCAN+rVV10": 255.2, "r²SCAN": 262.3, "PBEsol": 223.1, "LDA": 223.7, "HSE06": 255.4}, {"member": "2%", "r²SCAN+rVV10": 191.8, "r²SCAN": 199.9, "PBEsol": 162.3, "LDA": 160.4, "HSE06": 193.1}, {"member": "3%", "r²SCAN+rVV10": 132.9, "r²SCAN": 141.6, "PBEsol": 106.3, "LDA": 102.3, "HSE06": 135.3}], "agreement": {"margin": 2.0, "all methods": {"on_each_member's_sign": {"agree": 7, "disagree": 0}, "on_each_pair's_order": {"agree": 21, "disagree": 0}}, "r²SCAN against r²SCAN+rVV10": {"on_each_member's_sign": {"agree": 7, "disagree": 0}, "on_each_pair's_order": {"agree": 21, "disagree": 0}, "mean_difference": 5.11, "mean_absolute_difference_as_percent_of_the_mean_size": 1.6, "mean_absolute_difference_in_changes_between_members_as_percent_of_their_mean_size": 2.1}, "PBEsol against r²SCAN+rVV10": {"on_each_member's_sign": {"agree": 7, "disagree": 0}, "on_each_pair's_order": {"agree": 21, "disagree": 0}, "mean_difference": -33.1, "mean_absolute_difference_as_percent_of_the_mean_size": 9.9, "mean_absolute_difference_in_changes_between_members_as_percent_of_their_mean_size": 2.5}, "LDA against r²SCAN+rVV10": {"on_each_member's_sign": {"agree": 7, "disagree": 0}, "on_each_pair's_order": {"agree": 21, "disagree": 0}, "mean_difference": -28.9, "mean_absolute_difference_as_percent_of_the_mean_size": 8.7, "mean_absolute_difference_in_changes_between_members_as_percent_of_their_mean_size": 1.9}, "HSE06 against r²SCAN+rVV10": {"on_each_member's_sign": {"agree": 7, "disagree": 0}, "on_each_pair's_order": {"agree": 21, "disagree": 0}, "mean_difference": -1.21, "mean_absolute_difference_as_percent_of_the_mean_size": 0.7, "mean_absolute_difference_in_changes_between_members_as_percent_of_their_mean_size": 1.8}}}, {"quantity": "the barrier on the lowest free path found, in meV per formula unit", "methods_and_checks": ["DFT, from structures that the learned potential PET-MAD proposed. Each semilocal functional has its own relaxations, and any other method is a single point on those of r²SCAN+rVV10. A film is a bulk cell, strained from its own composition's stress-free wurtzite phase. A barrier is its top over the starting state, so it leaves out the larger climb from any lower structure on the way. On a free path the rows of atoms needn't reverse in step, so its barrier depends on the cell's size. The main method is r²SCAN+rVV10. The other methods have only the saddle that is highest in the main one. Barriers have no measured values. The nearest checks against measurements follow, for r²SCAN+rVV10. The steepest slope of a uniform reversal's energy against its polarisation, in stress-free cells, against alloy films' coercive fields: 4.0 times as large on 9 values (mark 50%). This missed our marks. In clamped AlScN it's 6 times. Films switch by nuclei and moving walls. That slope's relative changes, against those of coercive fields: the changes are 39% off; 12 of 14 go the right way. This met our marks."], "members": [{"member": "-3%", "r²SCAN+rVV10": 93.7, "r²SCAN": 89.1, "PBEsol": 92.1, "LDA": 96.0, "HSE06": 89.6}, {"member": "-2%", "r²SCAN+rVV10": 94.0, "r²SCAN": 89.8, "PBEsol": 91.6, "LDA": 95.8, "HSE06": 89.9}, {"member": "-1%", "r²SCAN+rVV10": 88.5, "r²SCAN": 84.7, "PBEsol": 86.7, "LDA": 90.2, "HSE06": 85.4}, {"member": "0%", "r²SCAN+rVV10": 81.3, "r²SCAN": 78.2, "PBEsol": 78.8, "LDA": 81.9, "HSE06": 78.0}, {"member": "1%", "r²SCAN+rVV10": 76.5, "r²SCAN": 74.5, "PBEsol": 74.2, "LDA": 76.1, "HSE06": 74.1}, {"member": "2%", "r²SCAN+rVV10": 71.0, "r²SCAN": 68.7, "PBEsol": 68.0, "LDA": 70.4, "HSE06": 68.7}, {"member": "3%", "r²SCAN+rVV10": 65.4, "r²SCAN": 64.2, "PBEsol": 61.7, "LDA": 63.0, "HSE06": 64.0}], "agreement": {"margin": 2.0, "all methods": {"on_each_member's_sign": {"agree": 7, "disagree": 0}, "on_each_pair's_order": {"agree": 20, "disagree": 0, "too_close_to_tell": 1}}, "r²SCAN against r²SCAN+rVV10": {"on_each_member's_sign": {"agree": 7, "disagree": 0}, "on_each_pair's_order": {"agree": 20, "disagree": 0, "too_close_to_tell": 1}, "mean_difference": -3.03, "mean_absolute_difference_as_percent_of_the_mean_size": 3.7, "mean_absolute_difference_in_changes_between_members_as_percent_of_their_mean_size": 11.2}, "PBEsol against r²SCAN+rVV10": {"on_each_member's_sign": {"agree": 7, "disagree": 0}, "on_each_pair's_order": {"agree": 20, "disagree": 0, "too_close_to_tell": 1}, "mean_difference": -2.47, "mean_absolute_difference_as_percent_of_the_mean_size": 3.0, "mean_absolute_difference_in_changes_between_members_as_percent_of_their_mean_size": 6.2}, "LDA against r²SCAN+rVV10": {"on_each_member's_sign": {"agree": 7, "disagree": 0}, "on_each_pair's_order": {"agree": 20, "disagree": 0, "too_close_to_tell": 1}, "mean_difference": 0.429, "mean_absolute_difference_as_percent_of_the_mean_size": 1.7, "mean_absolute_difference_in_changes_between_members_as_percent_of_their_mean_size": 14.7}, "HSE06 against r²SCAN+rVV10": {"on_each_member's_sign": {"agree": 7, "disagree": 0}, "on_each_pair's_order": {"agree": 20, "disagree": 0, "too_close_to_tell": 1}, "mean_difference": -2.96, "mean_absolute_difference_as_percent_of_the_mean_size": 3.6, "mean_absolute_difference_in_changes_between_members_as_percent_of_their_mean_size": 8.8}}}, {"quantity": "the polarisation that reverses by the layered hexagonal structure, in μC/cm²", "methods_and_checks": ["DFT, from structures that the learned potential PET-MAD proposed. Each semilocal functional has its own relaxations, and any other method is a single point on those of r²SCAN+rVV10. A film is a bulk cell, strained from its own composition's stress-free wurtzite phase. The nearest checks against measurements follow, for r²SCAN+rVV10. The polarisation, against the remanent one of AlScN, AlBN, AlYN, AlGdN, GaScN and ZnMgO films: 7% off on 15 values (mark 10%); the changes are 37% off; 6 of 6 go the right way. This met our marks."], "members": [{"member": "-3%", "r²SCAN+rVV10": 140.8, "r²SCAN": 140.4, "PBEsol": 140.1, "LDA": 142.4}, {"member": "-2%", "r²SCAN+rVV10": 135.3, "r²SCAN": 135.0, "PBEsol": 134.4, "LDA": 136.6}, {"member": "-1%", "r²SCAN+rVV10": 129.8, "r²SCAN": 129.6, "PBEsol": 128.8, "LDA": 130.8}, {"member": "0%", "r²SCAN+rVV10": 124.3, "r²SCAN": 124.3, "PBEsol": 123.1, "LDA": 124.8}, {"member": "1%", "r²SCAN+rVV10": 118.8, "r²SCAN": 118.9, "PBEsol": 117.2, "LDA": 118.8}, {"member": "2%", "r²SCAN+rVV10": 113.1, "r²SCAN": 113.4, "PBEsol": 111.2, "LDA": 112.5}, {"member": "3%", "r²SCAN+rVV10": 107.2, "r²SCAN": 107.7, "PBEsol": 104.8, "LDA": 105.9}], "agreement": {"margin": 0.3, "all methods": {"on_each_member's_sign": {"agree": 7, "disagree": 0}, "on_each_pair's_order": {"agree": 21, "disagree": 0}}, "r²SCAN against r²SCAN+rVV10": {"on_each_member's_sign": {"agree": 7, "disagree": 0}, "on_each_pair's_order": {"agree": 21, "disagree": 0}, "mean_difference": 0.0, "mean_absolute_difference_as_percent_of_the_mean_size": 0.2, "mean_absolute_difference_in_changes_between_members_as_percent_of_their_mean_size": 2.7}, "PBEsol against r²SCAN+rVV10": {"on_each_member's_sign": {"agree": 7, "disagree": 0}, "on_each_pair's_order": {"agree": 21, "disagree": 0}, "mean_difference": -1.39, "mean_absolute_difference_as_percent_of_the_mean_size": 1.1, "mean_absolute_difference_in_changes_between_members_as_percent_of_their_mean_size": 4.9}, "LDA against r²SCAN+rVV10": {"on_each_member's_sign": {"agree": 7, "disagree": 0}, "on_each_pair's_order": {"agree": 21, "disagree": 0}, "mean_difference": 0.357, "mean_absolute_difference_as_percent_of_the_mean_size": 0.7, "mean_absolute_difference_in_changes_between_members_as_percent_of_their_mean_size": 8.6}}}]}